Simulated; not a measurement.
{"formula": "BaSn2O3", "space_group": "C2/c", "property": "point defect", "of": {"defect": "interstitial H"}, "method": {"name": "DD-RSH-CAM supercell at one k-point, with the atoms held where r²SCAN left them after a search in PBEsol, and corrected for its size", "program": "VASP 6.6.1, with our DFT code for the band gap and the permittivities, and pydefect 0.10.1 for the correction", "known_error": "Hydrogen's levels were 0.13 eV from measured ones on average in eight semiconductors."}, "notes": ["Charges from +1 to −1 were calculated, in a supercell of 48 atoms whose images lie 10.2 Å apart. There, at one mean-value k-point, away from Γ, VASP relaxed twelve defect structures with PBEsol, and then, with r²SCAN, the best at each charge that the defect held. A relaxation stops, often at its first step in the second functional, once it is predicted to gain under 4 meV more in the first or 8 meV in the second, and that gain is counted. One that runs out of steps may have up to 50 meV left. The size correction (after Kumagai and Oba) uses a static permittivity of 11 to 32 by axis.", "VASP then ran DD-RSH-CAM on three of the defect's structures and on the perfect cell, with the atoms held. Those are the states that were stable in r²SCAN or might become so, and the hybrid hasn't tested any other charge. The valence-band top is the perfect cell's highest level, moved by r²SCAN's step from its k-point to the true top, and the gap of 2.1 eV is DD-RSH-CAM's by our DFT code. These values leave out spin–orbit coupling, which hardly changes the ground state's gap. DD-RSH-CAM's share of exact exchange falls from 100% at short range to 18% at long range, which is the inverse of the crystal's electronic permittivity, and is half way between at 0.4 Å.", "Only its likeliest places were calculated, so a lower one may have been missed. Only the nearest neighbours are listed, so longer bonds may be left out.", "In our tests on nine oxides of Zn, Cd or main-group metals, DD-RSH-CAM's gap was always wider than the measured one, by 0.7 eV on average. So this gap may be too wide, and levels may lie nearer one edge or both than is given.", "The remaining notes are on the crystal's structure and ground state.", "The gap in r²SCAN is typically 20 to 30% too narrow, by our tests."], "values": {"host_band_gap_eV": 2.11, "stable_charges": [1, -1], "transition_levels": [{"charges": "+1/-1", "above_valence_band_eV": 1.7, "below_conduction_band_eV": 0.41}]}, "structure": {"cell": {"a": 5.69, "b": 10.822, "c": 8.15, "beta": 90.79}, "sites": [["Ba", "4e", 0, 0.0126, 0.25], ["Sn", "8f", 0.0063, 0.3238, 0.5065], ["O", "4e", 0, 0.6283, 0.25], ["O", "8f", 0.1341, 0.1419, 0.5191]], "relaxed_in": "r²SCAN", "starting_structure": "a calculated one from the Open Quantum Materials Database"}, "ground_state": {"method": "r²SCAN", "program": "our DFT code", "energy_above_hull_meV_per_atom": 83, "magnetic_order": "none"}, "notes_on_the_results": {"notes": ["As the Fermi level rises through the gap, the defect's charge goes from +1 to −1. (+1/−1) lies 1.70 eV above the valence-band top and 0.41 eV below the conduction-band bottom. It takes more than one electron at once (negative U), and there the charge 0 lies 0.13 eV higher.", "Counting from the valence-band top, the study from r²SCAN's energies, in HSE06's gap of 1.7 eV, has (+1/−1) at 1.19 eV. That puts (+1/−1) 0.53 eV below HSE06's conduction-band bottom.", "At a charge of +1, it has 1 O at 0.99 Å. At a charge of −1, it has 2 Sn at 2.01 Å.", "The remaining notes are on the crystal's structure and ground state.", "The crystal's relaxation began in space group P-1 with 12 atoms in the primitive cell, and ended within 0.03 Å of the higher symmetry of space group C2/c."]}, "run_times": {"this_property": ["Our DFT code, r²SCAN DFPT permittivity and Born charges with their ground state (12 atoms, 75 k-points, further k-points of its own for the field's response): 46 s on 16 vCPUs (AMD EPYC).", "Our DFT code, RPA@r²SCAN dielectric matrix at one q-point with its ground state (12 atoms, 4 k-points, 1,047 empty bands, 150 eV screening cutoff): 29 s on 16 vCPUs (AMD EPYC).", "Our DFT code, DD-RSH-CAM single point (12 atoms, 75 k-points): 4.9 min on 16 vCPUs (AMD EPYC).", "Our DFT code, DD-RSH-CAM's screened stand-in single point with band energies (12 atoms, 75 k-points, bands at 6 k-points): 7.5 min on 16 vCPUs (AMD EPYC).", "Our DFT code, r²SCAN single point (12 atoms, 48 k-points): 12 s on 4 vCPUs (AMD EPYC).", "Our DFT code, r²SCAN single point (12 atoms, 168 k-points): 12 s on 16 vCPUs (AMD EPYC).", "Our DFT code, HSE06 single point with band energies (12 atoms, 75 k-points, bands at 6 k-points): 6.8 min on 16 vCPUs (AMD EPYC).", "Our DFT code, r²SCAN single point with band energies (12 atoms, 80 k-points, bands at 4 k-points): 19 s on 4 vCPUs (AMD EPYC).", "Our DFT code, r²SCAN DFPT Γ-point phonons, permittivity and Born charges with their ground state (12 atoms, 75 k-points, further k-points of its own for the field's response): 69 s on 16 vCPUs (AMD EPYC).", "Our DFT code, r²SCAN DFPT Γ-point phonons with their ground state (12 atoms, 252 k-points): 1.8 min on 16 vCPUs (AMD EPYC).", "pydefect, finite-size charge corrections, 14 runs: 2 to 4 s each on 4 vCPUs (AMD EPYC), summing to 32 s.", "Its runs, timed or not, include those on the perfect crystal, and the semilocal search for the defect's structures."]}}